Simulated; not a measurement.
{"formula": "Co2Ge", "space_group": "P6_3/mmc", "property": "magnetocrystalline anisotropy and orbital moments", "method": {"name": "r²SCAN with spin–orbit coupling, in the projected form, by second variation, summed by tetrahedra, without the spins' canting", "program": "dft", "known_error": "On 20 ferromagnetic metals in our tests, given their measured structures and orders, it had the measured easy direction for 16 and the anisotropy constant within a factor of two for 10, but another order can reverse its sign. r²SCAN has no unique form for spins that can tilt. On 60 random magnets with small cells, in the DFT code but with smearing, older PAW data and coarser k-meshes, the spin–orbit part in its multicollinear form, which we trust less, differed from the projected form's by a median of 21%, and had the other sign for 6."}, "notes": ["The anisotropy is for 0 K, and includes the dipolar energy. We haven't tested the orbital moments against measurements.", "The remaining notes are on the crystal's structure and ground state.", "A real form can lie above another if it is made at high pressure or temperature. DFT can also misrank two forms, as r²SCAN puts rutile above anatase, and hcp Co above bcc.", "r²SCAN puts the magnetic metals Cr, Fe and Co too low in energy beside many of their compounds, so one that has been made can seem unstable, most of all where that element is among its competing phases.", "A non-collinear magnetic order, of which none was calculated, may be lower.", "r²SCAN can give a metal moments that are too large, or that the real one lacks, and can choose the wrong order."], "caution": "The crystal's structure or ground state is in some doubt; see the notes after the results.", "structure": {"cell": {"a": 4.034, "c": 4.901}, "sites": [["Co", "2a", 0, 0, 0], ["Co", "2c", "1/3", "2/3", 0.25], ["Ge", "2d", "1/3", "2/3", 0.75]], "relaxed_in": "r²SCAN", "starting_structure": "a calculated one from the Materials Project"}, "values": {"anisotropy_constant_MJ_per_m3": 0.11, "anisotropy_energy_meV_per_magnetic_atom": 0.012, "easy_axis": "[120]", "hard_axis": "a", "direction_is_clear_of_the_k_point_error": true, "orbital_moments_μB": {"spins along [120]": {"Co1": 0.071, "Co2": 0.046}, "spins along c": {"Co1": 0.079, "Co2": 0.035}}}, "ground_state": {"method": "r²SCAN", "program": "dft", "energy_above_hull_meV_per_atom": 138, "magnetic_order": "antiferromagnetic"}, "notes_on_the_results": {"notes": ["In the calculated order, spins are parallel out to 2.45 Å, and opposed in 2/3 of the Co1–Co2 pairs at 2.63 Å and in 2/3 of the Co2–Co2 pairs at 3.38 Å. An element's sites are numbered as they come in the structure. The real crystal's pattern can be another.", "Spin–orbit coupling is added to the collinear state by second variation. In r²SCAN the spin moments within atomic spheres are Co1 ±1.58, Co2 ±0.57 μB.", "The easiest direction is [120]. Spins along c cost 0.0118 meV per magnetic atom more, and along a, the hardest, 0.2613. The barrier between the first two is K = 0.110 MJ/m³, to within about 0.053 from the k-points and how they are summed. The order has less symmetry than the crystal, and this is for the domain whose spins are reversed by the shortest step along [110] and kept by that along a.", "In meV per magnetic atom, the energy along c less that along [120] is made of +0.0279 from spin–orbit coupling in second variation with smearing, −0.0044 from removing the smearing and −0.0117 from the dipolar fields between the atoms (without a sample's shape). Half the change in each element's spin–orbit energy is Co +0.0311, Ge −0.0012. That splits what two elements cause together equally between them, and would add up to the first part if second order were exact.", "Orbital moments are means over a site's atoms, projected on orthogonalised (Löwdin) atomic orbitals, in second variation, and positive where parallel to the atom's spin.", "The dipolar part is summed over the spin density of the run without spin–orbit coupling. It leaves out each atom's field on itself, taking an atom to be all the points that lie nearest to it. With touching spheres as the atoms, it would be −0.0119 meV per magnetic atom, in place of −0.0117.", "In its projected form, r²SCAN sees the spin density only along the direction that is being tested, so a tilt of the spins away from that direction has no exchange field. Symmetry lets the spins cant when they lie along some of these directions. The projected form leaves out the energy of that canting, which can exceed the whole anisotropy, and reverse its sign.", "The finest k-mesh has 3,200 points. The directions' energies are summed on it by tetrahedra, which have no smearing but converge more slowly with the k-mesh. The density, the spin and orbital moments and the elements' shares have a Gaussian smearing of 0.1 eV. The PAW data and the cutoff, of 561 eV, are the defaults of the DFT code.", "The remaining notes are on the crystal's structure and ground state.", "Another structure of this formula, one from the Materials Project in space group Pnma, lies 56 meV per atom below the crystal.", "In its magnetic order, a distortion strains the crystal by up to 1.3% and shifts atoms by up to 0.09 Å, which is averaged out in the structure that is given."]}, "run_times": {"this_property": ["r²SCAN single point (12 atoms, 400 k-points, spin-polarised): 30 s on 8 vCPUs (Intel Xeon).", "NumPy and SciPy, dipolar sum over the spin density: 3 s on 8 vCPUs (Intel Xeon).", "r²SCAN single point with force-theorem magnetic anisotropy, continued from the converged state (12 atoms, 400 k-points, 3,200-point k-mesh for the non-self-consistent bands, spin-polarised): 7.2 min on 8 vCPUs (Intel Xeon).", "Together these used 62 vCPU-minutes."]}}